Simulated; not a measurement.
{"formula": "C20H24CoN14O4", "space_group": "P-1", "property": "band gap", "method": {"name": "HSE06, without phonons or spin–orbit coupling", "program": "dft", "known_error": "In our tests on 44 magnetic insulators of 3d metals, HSE06 missed the measured gap, mostly an edge of absorption, by 0.7 eV on average, and was usually too wide."}, "notes": ["The least direct gap is taken within one spin.", "Excitations within a partly filled d shell can absorb light far below this gap.", "Coordinates of k are in the reciprocal axes of the conventional cell.", "The remaining notes are on the crystal's structure and ground state.", "r²SCAN+rVV10 can choose the wrong magnetic order, or give one to a crystal that really has none."], "caution": "The crystal's structure or ground state is in some doubt; see the notes after the results.", "structure": {"cell": {"a": 7.594, "b": 8.469, "c": 9.864, "alpha": 70.78, "beta": 84.66, "gamma": 77.5}, "sites": [["Co", "1a", 0, 0, 0], ["C", "2i", 0.1007, 0.7754, 0.7928], ["C", "2i", 0.1221, 0.2879, 0.0706], ["C", "2i", 0.2125, 0.4785, 0.1893], ["C", "2i", 0.2382, 0.4696, 0.4427], ["C", "2i", 0.3027, 0.4033, 0.3319], ["C", "2i", 0.3199, 0.4024, 0.5747], ["C", "2i", 0.4486, 0.266, 0.3555], ["C", "2i", 0.4442, 0.7951, 0.2641], ["C", "2i", 0.4684, 0.2672, 0.5977], ["C", "2i", 0.4676, 0.8014, 0.5128], ["O", "2i", 0.0378, 0.1284, 0.5786], ["O", "2i", 0.1318, 0.142, 0.8241], ["N", "2i", -0.006, 0.1964, 0.0915], ["N", "2i", 0.039, 0.673, 0.741], ["N", "2i", 0.1029, 0.3665, 0.1693], ["N", "2i", 0.2505, 0.8953, 0.1016], ["N", "2i", 0.2722, 0.8725, 0.2405], ["N", "2i", 0.4023, 0.8373, 0.0429], ["N", "2i", 0.4726, 0.2267, 0.8569], ["H", "2i", 0.0174, 0.2033, 0.4808], ["H", "2i", 0.0818, 0.88, 0.3751], ["H", "2i", 0.1185, 0.151, 0.7228], ["H", "2i", 0.1246, 0.6015, 0.181], ["H", "2i", 0.1246, 0.5762, 0.4243], ["H", "2i", 0.2132, 0.8341, 0.7447], ["H", "2i", 0.2289, 0.2971, -0.0109], ["H", "2i", 0.2504, 0.1616, 0.8367], ["H", "2i", 0.2712, 0.4575, 0.6591], ["H", "2i", 0.3103, 0.4964, 0.0999], ["H", "2i", 0.3536, 0.9077, 0.4949], ["H", "2i", 0.4949, 0.2115, 0.2698]], "relaxed_in": "r²SCAN+rVV10", "starting_structure": "a measured one from the Crystallography Open Database"}, "values": {"band_gap_eV": 4.34, "gap_type": "indirect", "valence_top_at": "zone-boundary point k = (0, 0, 0.5)", "conduction_bottom_at": "zone-boundary point k = (0.5, 0.5, 0.5)", "least_direct_gap_eV": 4.41, "least_direct_gap_at": "zone-boundary point k = (0, 0.5, 0)"}, "ground_state": {"method": "r²SCAN+rVV10", "program": "dft", "energy_above_hull_meV_per_atom": 216, "band_gap_eV": 1.82, "magnetic_order": "ferromagnetic", "kind_of_order_is_decided_in_this_method": false}, "notes_on_the_results": {"notes": ["Both edges belong to the minority spin.", "The remaining notes are on the crystal's structure and ground state.", "Its volume ends 6% smaller than in the measured structure from which it began. The calculation leaves out thermal and zero-point expansion.", "The magnetic order is undecided, since the lowest states are too close to rank with confidence. The spins lie 7.6 Å or more apart and hardly couple, so they would be paramagnetic at all but the lowest temperatures."]}, "run_times": {"this_property": ["HSE06 single point with band energies (63 atoms, 12 k-points, bands at 6 k-points, spin-polarised): 1.9 min on 16 vCPUs (AMD EPYC)."]}}